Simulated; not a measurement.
{"formula": "SrPdPtAl2", "space_group": "P4/nmm", "property": "orbital make-up of the electronic states", "method": {"name": "r²SCAN, with Löwdin's projections of the states", "program": "our DFT code", "known_error": "In our tests on 61 crystals, our DFT code and VASP agreed within 0.05 eV on a centre and 1 point on a share nine times in ten, but another choice of orbitals often changes a share by 10 to 60% of itself, and typically moves a centre by 0.1 eV, or by 0.3 for an early metal's d and 0.7 for a metal's p."}, "notes": ["Our DFT code projects the states on free atoms' orbitals, made orthogonal by Löwdin's method, and our own script averages over energy, so counts and shares are approximate.", "A shell's centre is the mean energy of the middle 80% of its filled states, over all its element's atoms, and its marks are the means around their 10% and 90% points. Its count includes its share of the bonds, so a formally empty shell has one too.", "Energies are from the Fermi level, and states are counted down to −12 eV, or −17 for Al 3p. A shell may have gaps between its marks, so its centre is a mean and needn't be a level. Weight in a distant band can pull a mark far out, and the centre too.", "Densities of states are of both spins, and are converged to about 5%, except beside narrow peaks and in dips. Those at the Fermi level are averaged over about 0.1 eV, so beside a steep edge they take in its tail.", "The rest of the states lies in shells that aren't named, such as most elements' outer s, or in no orbital, as between the atoms. Most metals' empty p shells aren't projected on, so their neighbours' counts and shares take in part of that weight.", "The empty d shell of Sr is projected on for the shares, and not for the counts.", "The d shell of Sr is wide enough to take in part of the neighbours' states, so its weight at the Fermi level can be too high.", "These states are calculated without spin–orbit coupling, which would split Pt 5d."], "values": {"filled_shells": {"Pd 4d": {"electrons_per_atom": 9.4, "centre_eV": -3.61, "lower_mark_eV": -4.9, "upper_mark_eV": -2.5}, "Pt 5d": {"electrons_per_atom": 9.2, "centre_eV": -3.74, "lower_mark_eV": -5.0, "upper_mark_eV": -2.6}, "Al 3p": {"electrons_per_atom": 2.2, "centre_eV": -3.03, "lower_mark_eV": -6.1, "upper_mark_eV": -0.3}}, "states_at_the_fermi_level_per_eV_per_atom": 0.47, "mean_states_per_eV_per_atom_in_ranges_from_the_fermi_level": {"−1.5 to 0 eV": 0.37, "−0.3 to 0 eV": 0.49, "0 to 0.3 eV": 0.49, "0 to 1.5 eV": 0.45}, "shares_at_the_fermi_level_percent": {"Al 3p": 45, "Sr 4d": 19, "Pd 4d": 10, "Pt 5d": 10, "the rest": 16}, "states_at_the_fermi_level_per_eV_per_atom_of_its_element": {"Sr 4d": 0.44, "Pd 4d": 0.23, "Pt 5d": 0.22, "Al 3p": 0.53}}, "structure": {"origin_choice": 2, "cell": {"a": 4.438, "c": 10.057}, "sites": [["Sr", "2c", 0.25, 0.25, 0.2449], ["Pd", "2a", 0.75, 0.25, 0], ["Pt", "2c", 0.25, 0.25, 0.6285], ["Al", "2b", 0.75, 0.25, 0.5], ["Al", "2c", 0.25, 0.25, 0.8806]], "relaxed_in": "r²SCAN", "starting_structure": "a calculated one from the Open Quantum Materials Database"}, "ground_state": {"method": "r²SCAN", "program": "our DFT code", "energy_above_hull_meV_per_atom": 0, "magnetic_order": "none"}, "notes_on_the_results": {"notes": ["Within 1.5 eV of the Fermi level the density of states, per eV and atom and averaged over about 0.1 eV, is highest (0.54) at +0.55 eV. Within 1.5 eV of the Fermi level it is lowest (0.22) at the lower end of that range."]}, "run_times": {"this_property": ["Our DFT code, r²SCAN single point with density of states, 2 runs (10 atoms, 256 k-points, 1,575-point k-mesh for the density of states): 14 to 17 s each on 16 vCPUs (AMD EPYC).", "Of these, the runs added for the analysis of the shells (methods run: r²SCAN) used 3.7 vCPU-minutes.", "Of these, the runs added for the analysis of the Fermi level (methods run: r²SCAN) used 4.5 vCPU-minutes.", "A calculation may also rest on runs that weren't added for it."]}}